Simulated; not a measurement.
{"formula": "Rb2ZnAsH", "space_group": "P2_1/m", "property": "refractive index and optical absorption", "method": {"name": "r²SCAN+rVV10 by independent particles, moved to HSE06's gap, without excitons, local fields, phonons or spin–orbit coupling", "program": "dft", "known_error": "In our tests on 54 crystals with direct gaps over 1.2 eV, it missed the refractive index measured below the gap by 3% on average, while Abbe numbers were about a quarter too high, and absorption near the edge was often only half the measured."}, "notes": ["The onsets share the error of HSE06's gap. In our tests on 150 semiconductors to which it gave 1 to 4 eV, HSE06 missed the measured gap by 0.3 eV on average, and was up to about 1 eV too narrow in ionic ones.", "Coordinates of k are in the reciprocal axes of the conventional cell.", "The remaining notes are on the crystal's structure and ground state.", "The gap in r²SCAN+rVV10 is typically 20 to 30% too narrow, by our tests."], "values": {"refractive_index_at_long_wavelengths": 2.3, "electronic_permittivity": 5.3, "refractive_index_at_589_nm": 2.67, "refractive_index_at_589_nm_by_polarisation": {"at 3° from c": 2.31, "nearly perpendicular to the bc plane": 2.46, "along b": 3.16}, "birefringence_at_long_wavelengths": 0.486, "birefringence_at_589_nm": 0.849, "abbe_number": null, "onset_of_direct_absorption_at_1_per_μm_eV": 2.49, "onset_above_band_gap_eV": 0.16, "onset_of_direct_absorption_at_10_per_μm_eV": 2.63, "direct_absorption_at_589_nm_per_μm": 0, "efficiency_of_an_ideal_solar_cell_0.5_μm_thick_by_direct_absorption_percent": 12.0}, "structure": {"cell": {"a": 7.134, "b": 4.183, "c": 9.868, "beta": 109.6}, "sites": [["Rb", "2e", 0.1886, 0.25, 0.4048], ["Rb", "2e", 0.2192, 0.25, 0.9533], ["Zn", "2e", 0.5386, 0.25, 0.7551], ["As", "2e", 0.6399, 0.25, 0.2854], ["H", "2e", 0.7905, 0.25, 0.8228]], "relaxed_in": "r²SCAN+rVV10", "starting_structure": "a calculated one from the Alexandria database"}, "ground_state": {"method": "r²SCAN+rVV10", "program": "dft", "energy_above_hull_meV_per_atom": 27, "magnetic_order": "none"}, "notes_on_the_results": {"notes": ["Every transition is moved up by 0.40 eV, which makes the least direct gap 2.40 eV, as in HSE06. The band gap in HSE06 is 2.32 eV, and without phonons nothing is absorbed between the two.", "The transition across r²SCAN+rVV10's least direct gap, at a point near k = (0.33, 0, −0.25), is weak: its Kane energy 2|p|²/m is 0.17 eV, as a mean over polarisations. The first transition at that point whose mean Kane energy is 1 eV or more lies 0.06 eV higher.", "Some polarisation reaches 1 per μm at 2.45 eV, and at 2.68 eV all of them do, a spread of 0.22 eV. The first polarisation lies along b and the last nearly perpendicular to the bc plane, 90° apart.", "Up to 9 eV, the mean ε₂, smoothed by 0.1 eV, has peaks of 6.2 at 2.8 eV, 7.2 at 3.7 eV, 3.9 at 6.5 eV and 4.2 at 7.4 eV.", "The mean index rises by 0.7097 from 656 to 486 nm, for an Abbe number of 2.4, which doesn't count, since the crystal absorbs at or near those wavelengths.", "Sunlight (AM1.5G) offers 8.6 mA/cm² above the band gap of 2.32 eV, of which a film 500 nm thick on a mirror, with no reflection at its front, absorbs 6.5 by direct transitions. With only the radiative loss of a perfect absorber with that gap, a film's efficiency would be 12.0%."]}, "run_times": {"this_property": ["HSE06 single point with band energies (10 atoms, 36 k-points, bands at 9 k-points): 25 s on 16 vCPUs (Intel Xeon).", "r²SCAN+rVV10 single point with independent-particle optics (10 atoms, 60 k-points, 96 bands, k·p interpolation between the k-points): 82 s on 4 vCPUs (Intel Xeon).", "r²SCAN+rVV10 single point with independent-particle optics (10 atoms, 60 k-points, 1 k-point for the optics, 19 empty bands): 43 s on 4 vCPUs (Intel Xeon).", "Together these used 15 vCPU-minutes."]}}